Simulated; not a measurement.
{"formula": "Rb2Cu2MnTe4", "space_group": "C2/m", "property": "magnetic ground state among collinear orders", "method": {"name": "r²SCAN+rVV10", "program": "dft", "known_error": "On metals of V to Ni other than oxides and halides in our tests, it told rightly whether a magnet has a net moment or is an antiferromagnet in 82 of 96, made strong magnets' net moments 14% too large on average, and gave moments to 13 of 22 that have no magnetic order. Its competing phases and elements may have used any of our builds. Put on one zero, their energies agreed within 0.13 meV per atom in nine of ten, but about one magnetic run in fifty ended in another state."}, "notes": ["The moments are spins alone, and a site's is that within a sphere whose radius is about 0.4 of its atom's shortest bond.", "A label such as Te2 counts that element's sites, in the structure's order.", "The values with spin–orbit coupling rest on a further run, with no atom moved and the spins started along c. All the others leave it out.", "The polarisation is averaged over about 0.1 eV.", "Moments that are too large can reverse the polarisation's sign, as they do in iron.", "In our tests, without rVV10, r²SCAN made most magnetic metals' net moments too large, a few by over half. A weak moment can be several times too large, and even a large one may not be real."], "caution": "Some of these results are doubtful; see the notes after them.", "structure": {"cell": {"a": 13.673, "b": 4.022, "c": 10.617, "beta": 113.92}, "sites": [["Rb", "4i", 0.3288, 0, 0.3332], ["Cu", "4i", 0.4608, 0, 0.811], ["Mn", "2a", 0, 0, 0], ["Te", "4i", 0.0653, 0, 0.344], ["Te", "4i", 0.3543, 0, 0.9703]], "relaxed_in": "r²SCAN+rVV10", "starting_structure": "a calculated one from the Alexandria database"}, "values": {"magnetic_order": "ferromagnetic", "kind_of_order_is_decided_in_this_method": false, "net_moment_μB_per_formula_unit": 3.68, "magnetisation_T": 0.16, "site_moments_μB": {"Cu": -0.04, "Mn": 3.97, "Te2": -0.08}, "spin_polarisation_at_fermi_level_percent": 46, "with_spin_orbit": {"sizes_of_spin_moments_μB": {"Mn": 3.98}, "net_spin_moment_μB_per_formula_unit": 3.81}, "without_it_on_the_same_k_points": {"sizes_of_spin_moments_μB": {"Mn": 3.97}, "net_spin_moment_μB_per_formula_unit": 3.81}, "list_of_orders": [{"order": "parallel spins", "energy_meV_per_magnetic_atom": 0}, {"order": "spins opposed in none of the Mn–Mn pairs at 4.02 Å, none at 7.13 Å and all at 10.23 Å", "energy_meV_per_magnetic_atom": 8.7}, {"order": "spins opposed in all of the Mn–Mn pairs at 4.02 Å, half at 7.13 Å and half at 10.23 Å", "energy_meV_per_magnetic_atom": 11.0}, {"order": "spins opposed in none of the Mn–Mn pairs at 4.02 Å, all at 7.13 Å and none at 10.23 Å", "energy_meV_per_magnetic_atom": 21}]}, "ground_state": {"method": "r²SCAN+rVV10", "program": "dft", "energy_above_hull_meV_per_atom": 46}, "notes_on_the_results": {"notes": ["By their coarse meshes of k-points, the list's energies can be several meV off.", "The magnetic order is undecided, since the lowest states are too close to rank with confidence. One of them has opposed spins and no net moment, and the values are for another.", "This is the lowest state found from six collinear starts. The list's distances and energies, per Mn, are from rougher runs with fewer k-points, on the structure relaxed from parallel spins. With the full k-points, and relaxed only where that promised a gain, the best other state lies 3.5 meV per Mn higher. The list leaves out further states, from +22 up."]}}